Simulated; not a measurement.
{"series": "surface segregation, as the face changes (dopant: Ge; its sublattice: Si sites; crystal: 4H-SiC; cover: H)", "what_changes": "the face", "about": "These values are gathered from the members' own records, and the series may have further members that aren't given here. A pair of members is compared in the methods that have both. The methods disagree on it if two put it in opposite orders, each by more than any stated margin, and it's otherwise too close to tell if one is within that margin. Signs are counted likewise. A percentage is null where the mean size is within the margin. Agreement between methods doesn't show that they're right.", "quantities": [{"quantity": "the segregation energy from a deep layer to the lowest site in the outermost layer of the atoms that it replaces, with any cover left in place, in eV", "methods_and_checks": ["Plane-wave PAW DFT on slabs in VASP 6.6.1, with no zero-point terms. The structures were relaxed with r²SCAN+rVV10, and any other method is a single point on those. This sort of step missed our check against measurements. Against 6 measured segregation enthalpies on Si(001) and Ge(001), r²SCAN+rVV10 was off by 0.29 eV on average (53% of their mean size), and too low in 4. On the same structures the error was 0.30 eV (53%) in HSE06-D3(BJ), 0.26 eV (47%) in rev-vdW-DF2, 0.28 eV (51%) in RPBE. Of 9 differences over 0.3 eV between those cases, r²SCAN+rVV10 had the right sign in 8, and was off by 0.39 eV (72%) on average. The references are all one laboratory's, from growth that may not have reached equilibrium, and no compound was checked. These checks, and any counts of repeated searches, are from calculations in our DFT code, another code. On our DFT code's structures for 81 cases, VASP's barriers and energies differed from that code's by a mean 0.016 eV in r²SCAN+rVV10 (1.4% of their mean size), by 0.009 eV or less in HSE06-D3(BJ) and RPBE (under 1%), and by 0.031 eV in rev-vdW-DF2 (3%). In the 38 quickest of 64 cases that were repeated whole, r²SCAN+rVV10's values differed by a median 0.013 eV (1%). But three of those searches ended with another path or site, and had values up to fourfold, or 1.5 eV, apart. RPBE has no dispersion term, so can put a state that dispersion binds, as it does a large adsorbed molecule, far too high. The methods' agreement is therefore also counted without it. "], "members": [{"member": "(000-1)", "r²SCAN+rVV10": -0.02, "HSE06-D3(BJ)": -0.04, "rev-vdW-DF2": -0.04, "RPBE": -0.04}, {"member": "(11-20)", "r²SCAN+rVV10": -0.21, "HSE06-D3(BJ)": -0.24, "rev-vdW-DF2": -0.26, "RPBE": -0.25}], "agreement": {"margin": 0.03, "all methods but RPBE": {"on_each_member's_sign": {"agree": 1, "disagree": 0, "too_close_to_tell": 1}, "on_each_pair's_order": {"agree": 1, "disagree": 0}}, "all methods": {"on_each_member's_sign": {"agree": 1, "disagree": 0, "too_close_to_tell": 1}, "on_each_pair's_order": {"agree": 1, "disagree": 0}}, "HSE06-D3(BJ) against r²SCAN+rVV10": {"on_each_member's_sign": {"agree": 1, "disagree": 0, "too_close_to_tell": 1}, "on_each_pair's_order": {"agree": 1, "disagree": 0}, "mean_difference": -0.025, "mean_absolute_difference_as_percent_of_the_mean_size": 21.7, "mean_absolute_difference_in_changes_between_members_as_percent_of_their_mean_size": 5.3}, "rev-vdW-DF2 against r²SCAN+rVV10": {"on_each_member's_sign": {"agree": 1, "disagree": 0, "too_close_to_tell": 1}, "on_each_pair's_order": {"agree": 1, "disagree": 0}, "mean_difference": -0.035, "mean_absolute_difference_as_percent_of_the_mean_size": 30.4, "mean_absolute_difference_in_changes_between_members_as_percent_of_their_mean_size": 15.8}, "RPBE against r²SCAN+rVV10": {"on_each_member's_sign": {"agree": 1, "disagree": 0, "too_close_to_tell": 1}, "on_each_pair's_order": {"agree": 1, "disagree": 0}, "mean_difference": -0.03, "mean_absolute_difference_as_percent_of_the_mean_size": 26.1, "mean_absolute_difference_in_changes_between_members_as_percent_of_their_mean_size": 10.5}}}, {"quantity": "the segregation energy from a deep layer to the lowest site in the second outermost layer of the atoms that it replaces, with any cover left in place, in eV", "methods_and_checks": ["Plane-wave PAW DFT on slabs in VASP 6.6.1, with no zero-point terms. The structures were relaxed with r²SCAN+rVV10, and any other method is a single point on those. This sort of step missed our check against measurements. Against 6 measured segregation enthalpies on Si(001) and Ge(001), r²SCAN+rVV10 was off by 0.29 eV on average (53% of their mean size), and too low in 4. On the same structures the error was 0.30 eV (53%) in HSE06-D3(BJ), 0.26 eV (47%) in rev-vdW-DF2, 0.28 eV (51%) in RPBE. Of 9 differences over 0.3 eV between those cases, r²SCAN+rVV10 had the right sign in 8, and was off by 0.39 eV (72%) on average. The references are all one laboratory's, from growth that may not have reached equilibrium, and no compound was checked. These checks, and any counts of repeated searches, are from calculations in our DFT code, another code. On our DFT code's structures for 81 cases, VASP's barriers and energies differed from that code's by a mean 0.016 eV in r²SCAN+rVV10 (1.4% of their mean size), by 0.009 eV or less in HSE06-D3(BJ) and RPBE (under 1%), and by 0.031 eV in rev-vdW-DF2 (3%). In the 38 quickest of 64 cases that were repeated whole, r²SCAN+rVV10's values differed by a median 0.013 eV (1%). But three of those searches ended with another path or site, and had values up to fourfold, or 1.5 eV, apart. RPBE has no dispersion term, so can put a state that dispersion binds, as it does a large adsorbed molecule, far too high. The methods' agreement is therefore also counted without it. "], "members": [{"member": "(000-1)", "r²SCAN+rVV10": 0.03, "HSE06-D3(BJ)": 0.03, "rev-vdW-DF2": 0.03, "RPBE": 0.02}, {"member": "(11-20)", "r²SCAN+rVV10": -0.02, "HSE06-D3(BJ)": -0.02, "rev-vdW-DF2": -0.03, "RPBE": -0.03}], "agreement": {"margin": 0.03, "all methods but RPBE": {"on_each_member's_sign": {"agree": 0, "disagree": 0, "too_close_to_tell": 2}, "on_each_pair's_order": {"agree": 1, "disagree": 0}}, "all methods": {"on_each_member's_sign": {"agree": 0, "disagree": 0, "too_close_to_tell": 2}, "on_each_pair's_order": {"agree": 1, "disagree": 0}}, "HSE06-D3(BJ) against r²SCAN+rVV10": {"on_each_member's_sign": {"agree": 0, "disagree": 0, "too_close_to_tell": 2}, "on_each_pair's_order": {"agree": 1, "disagree": 0}, "mean_difference": 0.0, "mean_absolute_difference_as_percent_of_the_mean_size": null, "mean_absolute_difference_in_changes_between_members_as_percent_of_their_mean_size": 0.0}, "rev-vdW-DF2 against r²SCAN+rVV10": {"on_each_member's_sign": {"agree": 0, "disagree": 0, "too_close_to_tell": 2}, "on_each_pair's_order": {"agree": 1, "disagree": 0}, "mean_difference": -0.005, "mean_absolute_difference_as_percent_of_the_mean_size": null, "mean_absolute_difference_in_changes_between_members_as_percent_of_their_mean_size": 20.0}, "RPBE against r²SCAN+rVV10": {"on_each_member's_sign": {"agree": 0, "disagree": 0, "too_close_to_tell": 2}, "on_each_pair's_order": {"agree": 1, "disagree": 0}, "mean_difference": -0.01, "mean_absolute_difference_as_percent_of_the_mean_size": null, "mean_absolute_difference_in_changes_between_members_as_percent_of_their_mean_size": 0.0}}}]}